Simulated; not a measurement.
{"material": "amorphous SiO₂/largely crystalline HfO₂ with an oxide layer of 75% Lu and 25% V", "family": "dipole layers between amorphous silica and largely crystalline hafnia", "design": {"dopant": "Lu", "codopant": "V", "share": 25}, "added_cations_1e14_per_cm2": {"Lu": 5.44, "V": 1.81}, "method": "Learned potentials made this structure. NEP89 quenched the two films, and PET-MAD relaxed them, and then, with every mass set to 25 u, melted the middle of the stack at 5000 K, held it at 3200 K for 4.5 ps, cooled it to 1400 K in 9 ps and then to 100 K, and relaxed it. r²SCAN at 500 eV (PAW, Γ point, dipole correction) then relaxed it for up to 12 steps, towards 0.12 eV/Å. Atoms tagged 0 stayed where the potentials put them, and those tagged 2 moved as one body. The undoped stacks' and crystalline oxides' values were calculated beforehand in the DFT code, with the same PAW files. A threshold shift is the vacuum step of a blank, which is the same stack with a layer of HfO₂, less this stack's.", "check_against_measurements": "This method missed its check: for six elements, differences between mean shifts were 0.32 V off, where 0.25 was allowed and predicting no change gives 0.44. That supports a large change's direction, and not its size. The other quantities are unchecked. No measured shift was compared for Lu. No measured shift was compared for V.", "limits": "There is no silicon channel, gate metal or fixed charge, and the layer was put at the interface by hand. The potentials have no explicit long-range electrostatics. PET-MAD's energies favour large dipoles more than r²SCAN's do, so it probably exaggerates differences between layers. The slab's free faces can set its gap. The melt's height is fixed by an assumed volume for each oxide, which the added thickness mostly repeats.", "note": "This is one small glass. Its step scatters from glass to glass by 0.6 to 1.2 V, depending on the layer, so only the mean of many is a prediction. A state's shares are as the DFT code divides it among the atoms, and another division would give other shares.", "zero_of_the_shifts": "The blank only adds HfO₂ to HfO₂, which should shift nothing, yet its vacuum step lies 0.26 ± 0.05 V from that of the stack with no layer, for an unknown cause. So the zero of these shifts is unsure by about that much, and those from the blank were mostly more negative than the measured ones. This layer's mean shift is negative from the blank and positive from the stack with no layer, so the calculation doesn't show which way it moves a threshold.", "threshold_shift_of_all_cells_V": {"mean": -0.107, "standard_error": 0.081, "cells": 127, "mean_from_the_stack_with_no_layer": 0.166}, "r2SCAN": {"vacuum_step_hafnia_less_silica_eV": -2.589, "slab_gap_eV": 1.334, "highest_filled_state_shares": {"Si": 0.03, "O": 0.9, "Hf": 0.0, "Lu": 0.07, "V": 0.0}, "lowest_empty_state_shares": {"Si": 0.01, "O": 0.28, "Hf": 0.04, "Lu": 0.0, "V": 0.67}, "threshold_shift_V": 0.989, "largest_force_left_eV_per_angstrom": 0.387, "dopants": {"Lu": {"effective_coordination_number": 4.97, "oxygen_bond_angstrom": 2.197, "share_of_its_oxygens_on_Si": 0.7, "share_of_its_oxygens_on_Hf": 0.37}, "V": {"effective_coordination_number": 3.87, "oxygen_bond_angstrom": 1.714, "share_of_its_oxygens_on_Si": 0.12, "share_of_its_oxygens_on_Hf": 0.62}}, "Si_O_Si_bridges": 38, "oxygens_on_one_Si": 21, "O_O_bonds": 0}, "structure_from_the_learned_potentials": {"cell_angstrom": [10.5, 10.5, 29.0], "elements": "Si Si Si Si O Si O O O O O O O O Si O Si O O O O Si Si O Si O Si Si O Si O Si O O Si O O Si Si O Si O O O Si O Si O O O O O O O O Si O O O Si O O O O O O Si O O O Si O O O O Hf Hf Hf O O Hf O Hf O Hf O O Hf O O Hf Hf O O Hf Hf O O Hf Hf O O O O Hf O O Hf O Hf O O Hf O O O O O O O Hf O O O O Hf Hf O O O O O Hf Hf O O O O O O O O Hf Hf O O Lu O O Lu V Lu O O O O O Lu O O V Lu O Lu O O", "tags": "1011010101001010100110011001000000101001000111001101111100101101010111101222222221111221111221211111112211122121212122121112112122111222121222221111111111111111111111", "positions_angstrom": [[3.316, 1.698, 13.58], [0.029, 0.477, 6.097], [7.291, 2.907, 10.688], [2.708, 1.233, 9.92], [0.359, 4.674, 5.458], [9.532, 4.486, 11.696], [9.82, 3.483, 7.48], [6.588, 9.456, 11.303], [0.684, 6.24, 7.667], [8.904, 10.258, 12.478], [0.181, 1.954, 5.445], [3.672, 9.9, 7.749], [0.002, 7.301, 9.949], [10.15, 7.222, 5.468], [4.546, 3.943, 9.475], [7.643, 7.976, 5.546], [10.35, 5.98, 9.065], [6.54, 6.491, 7.345], [8.519, 3.264, 5.177], [3.626, 10.284, 10.208], [1.12, 8.629, 11.869], [5.299, 6.483, 8.356], [2.772, 0.63, 7.147], [7.798, 5.763, 20.281], [7.862, 10.389, 11.185], [7.267, 3.893, 7.399], [9.726, 9.904, 8.618], [5.363, 8.782, 15.104], [4.418, 3.445, 7.848], [9.18, 8.419, 5.973], [9.658, 9.838, 5.297], [4.358, 3.107, 6.278], [4.987, 6.878, 5.266], [2.139, 1.494, 8.376], [7.686, 4.905, 18.848], [1.559, 10.446, 6.305], [3.85, 1.518, 15.124], [0.732, 6.16, 6.037], [6.57, 6.749, 5.756], [5.039, 8.014, 9.04], [3.713, 6.039, 5.928], [9.44, 8.628, 7.592], [3.912, 6.239, 7.532], [5.798, 3.126, 10.258], [3.752, 8.995, 9.082], [2.938, 5.342, 18.082], [8.556, 4.02, 8.354], [9.779, 0.637, 7.541], [4.422, 1.168, 12.596], [9.757, 1.058, 14.673], [2.232, 6.563, 5.536], [1.522, 1.443, 10.99], [5.586, 5.31, 9.362], [7.457, 1.454, 11.363], [8.381, 2.908, 9.477], [1.103, 8.443, 10.285], [7.074, 5.351, 5.106], [8.817, 5.601, 8.677], [9.522, 5.852, 12.48], [9.993, 3.36, 5.868], [0.096, 4.772, 10.249], [3.292, 4.868, 10.04], [3.708, 4.437, 5.58], [0.62, 9.747, 9.419], [3.584, 1.677, 6.189], [10.394, 3.208, 12.215], [7.146, 3.866, 5.774], [2.334, 8.415, 17.096], [2.522, 8.072, 9.58], [8.614, 10.144, 9.758], [2.014, 4.322, 14.243], [5.812, 2.971, 5.544], [0.78, 2.825, 19.833], [0.821, 6.746, 23.841], [7.824, 6.746, 23.834], [4.324, 0.127, 22.364], [6.073, 2.792, 23.464], [7.823, 0.129, 22.365], [6.073, 4.262, 22.071], [9.575, 6.79, 21.878], [9.572, 2.791, 23.471], [3.085, 4.635, 15.46], [4.452, 9.646, 18.557], [2.199, 2.818, 17.395], [0.176, 2.06, 16.166], [6.074, 6.79, 21.878], [9.574, 4.262, 22.08], [5.907, 1.965, 19.865], [6.011, 0.778, 18.165], [0.797, 5.533, 20.268], [8.26, 10.178, 14.58], [7.824, 5.377, 22.361], [7.819, 3.939, 23.891], [3.943, 7.956, 19.47], [0.824, 5.379, 22.367], [9.764, 6.82, 19.706], [6.213, 8.581, 18.739], [1.023, 7.914, 19.456], [2.435, 1.809, 19.786], [0.913, 9.733, 18.441], [8.942, 5.661, 18.109], [4.926, 3.244, 17.031], [2.57, 1.542, 21.881], [2.572, 9.515, 22.08], [9.527, 2.012, 19.512], [2.868, 3.236, 13.248], [6.101, 7.51, 15.694], [0.821, 0.129, 22.367], [6.075, 1.539, 21.881], [5.795, 6.861, 19.771], [2.569, 6.793, 21.883], [8.636, 8.397, 19.556], [4.323, 5.378, 22.362], [7.89, 9.511, 16.573], [4.325, 6.744, 23.837], [8.959, 8.22, 14.514], [9.572, 9.514, 22.075], [4.324, 3.937, 23.889], [4.576, 0.276, 20.242], [6.074, 9.511, 22.074], [7.819, 9.872, 18.565], [7.74, 0.724, 20.152], [4.329, 5.613, 20.316], [0.823, 1.496, 23.842], [0.981, 0.244, 20.219], [5.532, 1.448, 16.25], [2.573, 2.791, 23.467], [9.584, 2.704, 17.634], [7.822, 9.188, 23.892], [0.82, 9.189, 23.892], [2.765, 0.256, 18.408], [1.033, 0.337, 16.635], [2.523, 6.46, 19.732], [2.572, 8.041, 23.468], [4.324, 9.186, 23.891], [0.823, 3.939, 23.894], [1.711, 5.436, 13.139], [7.823, 1.496, 23.841], [4.802, 9.824, 16.384], [4.322, 1.495, 23.836], [2.573, 4.264, 22.078], [9.572, 1.542, 21.884], [6.074, 8.04, 23.464], [9.572, 8.04, 23.464], [4.015, 8.75, 14.172], [3.553, 2.554, 10.189], [1.995, 3.828, 11.19], [4.174, 2.835, 19.735], [7.142, 1.37, 15.319], [0.303, 7.205, 13.279], [0.953, 7.743, 16.194], [0.145, 1.123, 12.601], [6.323, 5.582, 18.299], [1.089, 8.699, 14.795], [1.982, 0.756, 13.705], [6.301, 9.662, 14.086], [7.604, 3.32, 19.312], [2.642, 10.056, 15.443], [0.858, 3.445, 14.938], [10.155, 8.191, 17.253], [3.335, 4.004, 17.069], [4.825, 9.72, 12.261], [9.645, 0.272, 18.453], [8.153, 7.412, 16.222], [7.962, 4.077, 11.594], [0.628, 6.259, 15.558]]}, "structure_after_r2SCAN": {"cell_angstrom": [10.5, 10.5, 29.0], "elements": "Si Si Si Si O Si O O O O O O O O Si O Si O O O O Si Si O Si O Si Si O Si O Si O O Si O O Si Si O Si O O O Si O Si O O O O O O O O Si O O O Si O O O O O O Si O O O Si O O O O Hf Hf Hf O O Hf O Hf O Hf O O Hf O O Hf Hf O O Hf Hf O O Hf Hf O O O O Hf O O Hf O Hf O O Hf O O O O O O O Hf O O O O Hf Hf O O O O O Hf Hf O O O O O O O O Hf Hf O O Lu O O Lu V Lu O O O O O Lu O O V Lu O Lu O O", "tags": "1011010101001010100110011001000000101001000111001101111100101101010111101222222221111221111221211111112211122121212122121112112122111222121222221111111111111111111111", "positions_angstrom": [[3.477, 1.853, 13.535], [0.029, 0.477, 6.097], [7.364, 2.95, 10.736], [2.77, 1.251, 9.89], [0.359, 4.674, 5.458], [9.623, 4.526, 11.724], [9.82, 3.483, 7.48], [6.618, 9.535, 11.264], [0.684, 6.24, 7.667], [8.986, 10.204, 12.448], [0.181, 1.954, 5.445], [3.672, 9.9, 7.749], [0.006, 7.317, 9.948], [10.15, 7.222, 5.468], [4.604, 3.942, 9.464], [7.643, 7.976, 5.546], [10.346, 5.994, 9.057], [6.54, 6.491, 7.345], [8.519, 3.264, 5.177], [3.657, 10.29, 10.198], [1.163, 8.671, 11.862], [5.299, 6.483, 8.356], [2.772, 0.63, 7.147], [8.232, 6.081, 20.203], [7.918, 10.433, 11.188], [7.267, 3.893, 7.399], [9.726, 9.904, 8.618], [5.514, 8.943, 15.111], [4.418, 3.445, 7.848], [9.18, 8.419, 5.973], [9.658, 9.838, 5.297], [4.358, 3.107, 6.278], [4.987, 6.878, 5.266], [2.139, 1.494, 8.376], [8.155, 5.223, 18.791], [1.559, 10.446, 6.305], [4.069, 1.739, 15.068], [0.732, 6.16, 6.037], [6.57, 6.749, 5.756], [5.046, 8.014, 9.05], [3.713, 6.039, 5.928], [9.44, 8.628, 7.592], [3.912, 6.239, 7.532], [5.868, 3.16, 10.304], [3.763, 8.994, 9.076], [3.494, 5.779, 17.958], [8.556, 4.02, 8.354], [9.779, 0.637, 7.541], [4.517, 1.199, 12.555], [9.886, 1.113, 14.577], [2.232, 6.563, 5.536], [1.602, 1.481, 10.97], [5.63, 5.312, 9.355], [7.595, 1.509, 11.441], [8.42, 2.934, 9.505], [1.111, 8.452, 10.276], [7.074, 5.351, 5.106], [8.817, 5.601, 8.677], [9.667, 5.88, 12.537], [9.993, 3.36, 5.868], [0.123, 4.802, 10.257], [3.348, 4.882, 10.027], [3.708, 4.437, 5.58], [0.623, 9.756, 9.424], [3.584, 1.677, 6.189], [10.488, 3.247, 12.248], [7.146, 3.866, 5.774], [2.504, 8.684, 17.026], [2.534, 8.075, 9.587], [8.628, 10.19, 9.754], [2.288, 4.495, 14.214], [5.812, 2.971, 5.544], [1.18, 3.2, 19.689], [1.287, 7.169, 23.746], [8.29, 7.168, 23.739], [4.79, 0.55, 22.269], [6.539, 3.214, 23.369], [8.289, 0.551, 22.27], [6.539, 4.685, 21.976], [10.042, 7.213, 21.784], [10.038, 3.214, 23.376], [3.409, 4.859, 15.366], [4.886, 10.016, 18.499], [2.842, 3.188, 17.547], [0.273, 2.198, 15.952], [6.541, 7.212, 21.783], [10.04, 4.685, 21.985], [6.354, 2.324, 19.755], [6.421, 1.092, 18.056], [1.249, 5.953, 20.151], [8.406, 10.194, 14.527], [8.29, 5.799, 22.266], [8.285, 4.362, 23.796], [4.39, 8.355, 19.443], [1.29, 5.801, 22.272], [10.219, 7.242, 19.54], [6.591, 8.868, 18.502], [1.475, 8.35, 19.508], [2.877, 2.236, 19.623], [1.348, 10.08, 18.428], [9.428, 5.912, 18.048], [5.426, 3.615, 16.857], [3.036, 1.965, 21.786], [3.038, 9.938, 21.985], [9.963, 2.302, 19.437], [3.07, 3.398, 13.182], [6.21, 7.695, 15.789], [1.287, 0.552, 22.272], [6.541, 1.962, 21.786], [6.298, 7.246, 19.681], [3.036, 7.216, 21.788], [8.798, 8.63, 19.644], [4.789, 5.8, 22.268], [8.221, 9.741, 16.565], [4.791, 7.166, 23.742], [9.122, 8.206, 14.658], [10.038, 9.936, 21.98], [4.79, 4.359, 23.794], [5.031, 0.659, 20.16], [6.54, 9.934, 21.979], [8.212, 10.157, 18.531], [8.158, 1.068, 20.08], [4.817, 6.015, 20.216], [1.289, 1.919, 23.747], [1.436, 0.689, 20.141], [5.798, 1.724, 16.14], [3.039, 3.213, 23.372], [9.837, 2.845, 17.525], [8.288, 9.61, 23.797], [1.286, 9.611, 23.797], [3.182, 0.577, 18.302], [1.322, 0.691, 16.618], [3.0, 6.854, 19.629], [3.038, 8.464, 23.373], [4.79, 9.608, 23.796], [1.29, 4.362, 23.799], [1.878, 5.601, 13.146], [8.29, 1.919, 23.746], [5.053, 10.094, 16.322], [4.788, 1.917, 23.741], [3.039, 4.686, 21.983], [10.039, 1.965, 21.79], [6.54, 8.462, 23.369], [10.038, 8.463, 23.37], [4.138, 8.886, 14.226], [3.633, 2.554, 10.161], [2.056, 3.852, 11.151], [4.648, 3.217, 19.693], [7.316, 1.478, 15.126], [0.404, 7.28, 13.344], [1.079, 8.026, 16.192], [0.234, 1.126, 12.521], [6.863, 5.988, 18.154], [1.16, 8.995, 14.796], [2.097, 0.983, 13.723], [6.48, 9.684, 14.027], [8.028, 3.656, 19.262], [2.858, 10.28, 15.412], [1.155, 3.648, 14.985], [10.399, 8.344, 17.483], [3.841, 4.386, 16.992], [4.869, 9.733, 12.228], [10.05, 0.472, 18.494], [8.211, 7.565, 16.422], [8.047, 4.123, 11.641], [0.959, 6.51, 15.601]]}, "run_times": ["melt and quench of 2 cells with the learned potential PET-MAD, 64 runs (166 atoms): 2,154 to 5,784 s each on 4 vCPUs (AMD EPYC, Intel Xeon).", "r²SCAN relaxation, 128 runs (166 atoms): 105 to 1,331 s each on 16 vCPUs (AMD EPYC, Intel Xeon).", "HSE06 single point, 4 runs (166 atoms): 448 to 877 s each on 16 vCPUs (AMD EPYC, Intel Xeon)."]}